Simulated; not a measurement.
{"formula": "AcPt2Si2", "space_group": "P4/nmm", "property": "Bader charges", "method": {"name": "r²SCAN, with Bader's analysis of the density", "program": "our DFT code", "known_error": "In our tests on over 100 crystals, our DFT code's and VASP's mean charges of an element differed by 0.01 e in the median, and by about 0.3 e at most, in perchlorates, where our DFT code's match a calculation with all the electrons."}, "notes": ["Sites are numbered by element in the order of the structure's list, and are given only where an element's atoms differ by 0.05 e or more.", "A Bader charge is not an oxidation state: in a salt it's usually smaller, and in an alloy it also counts how the atoms share the space.", "Our own script averages the atoms' charges, and gives any maximum of the density on a bond between two like atoms of a non-metal or metalloid to those atoms.", "Electrons between the atoms, as in an electride, count as an atom's unless the density has a maximum there.", "The values leave out spin–orbit coupling."], "structure": {"origin_choice": 2, "cell": {"a": 4.38, "c": 10.011}, "sites": [["Ac", "2c", 0.25, 0.25, 0.2555], ["Pt", "2a", 0.75, 0.25, 0], ["Pt", "2c", 0.25, 0.25, 0.6174], ["Si", "2b", 0.75, 0.25, 0.5], ["Si", "2c", 0.25, 0.25, 0.8755]], "relaxed_in": "r²SCAN", "starting_structure": "a calculated one from the Alexandria database"}, "values": {"mean_charges_e": {"Ac": 1.79, "Pt": -1.48, "Si": 0.58}, "charges_of_unlike_sites_e": {"Pt1": -1.21, "Pt2": -1.75, "Si1": 0.64, "Si2": 0.52}, "mean_basin_volumes_Å3": {"Ac": 22.4, "Pt": 23.3, "Si": 13.5}}, "ground_state": {"method": "r²SCAN", "program": "our DFT code", "energy_above_hull_meV_per_atom": 0, "magnetic_order": "none"}, "run_times": {"this_property": ["Our DFT code, r²SCAN single point with Bader charges (10 atoms, 486 k-points): 59 s on 4 vCPUs (Intel Xeon)."]}}